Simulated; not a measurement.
{"property": "migration barrier of a dopant or an impurity", "host": "MoS2", "host_structure": "bulk 2H", "guest": "Co", "defect": "interstitial Co", "charge": 0, "unpaired_electrons": 1, "choice_of_charge": "A rough first look in r²SCAN tried the charges +3, +2, +1 and 0, and set aside +3, for which it had no lowest form that held its carriers. This one was taken as the lowest of the rest over part of the gap. It needn't be the stable one at a given Fermi level.", "definition": "The highest point of the lowest path that was found on which the guest can travel without end in at least one direction, counted from the defect's lowest form (a form is a relaxed local minimum), at a fixed charge and spin. As for diffusion in equilibrium, the path needn't pass through that form, though a guest that starts there has to get out of it first. The guest may take a host atom's site while that atom stays beside it (within 3.3 Å for the lowest form, unless the path has a lower one, and about 4.7 Å on the way, or 0.3 Å more in the larger cell). It leaves out the energy to form the defect, and any trapping at others.", "method": "Plane-wave PAW DFT in our DFT code, on the host's measured lattice (Physical Review B 65, 092105, 2002), with the supercell fixed and all atoms free, but for one far atom in each layer, whose two coordinates along the layer were fixed to keep the layers in register. Forms were relaxed from many starts and joined by climbing-image elastic bands, in r²SCAN at 420 eV, in 72 sites with one mean-value k-point. The search then went on from its low forms and hops in 192 sites with one mean-value k-point. In all it took 66 relaxations and 28 bands in r²SCAN. r²SCAN's barrier is from single points on the deciding structures, at 520 eV with 2×2×2 k-points. HSE06's adds to each of those the change from r²SCAN to HSE06 in the 72-site cell, where both relaxed the forms and the bands. HSE06 had no search of its own. The number of unpaired electrons was held, and a path on which it changes could be lower. There is no zero-point, thermal, spin–orbit or added dispersion term.", "known_errors": "Against measured barriers of interstitials, r²SCAN missed 13 in covalent semiconductors, mostly silicon, by 0.11 eV on average (at worst 0.75 too low); 5 of H, Li and He in TiO₂, SnO₂ and In₂O₃ by 0.42 eV on average (at worst 1.15 too low); and 10 loosely measured ones, most in nitrides, by 0.43 eV on average (at worst 1.15 too low). HSE06 did about as well. None was of a halogen or in HfO₂, ZrO₂ or Al₂O₃, and a measured barrier can include trapping or be along a harder direction. The search can miss a lower form or path. A second one, with other random starts and twice the effort, moved 3 of 97 barriers by over 0.1 eV. VASP, on the same structures, came within 0.02 eV of 18 r²SCAN barriers of closed-shell defects in hosts with a gap, on average, and 0.11 at worst.", "migration_barrier_eV": {"r2SCAN": 0.95, "HSE06": null}, "r2SCAN_barrier_is_for_travel": "within the (0 0 1) plane", "why_null": {"HSE06": "In HSE06, at the saddle, an unpaired electron sits on a host atom away from the defect, so the defect doesn't hold this charge there."}, "directions": {"about": "These are r²SCAN's as relaxed, and those by extent count from form A. Directions and planes are in the conventional cell, and stand for their equivalents, which together may span more dimensions than one path does. All but the lowest had a lighter search, and so are upper bounds.", "r2SCAN_barriers_by_extent_of_travel_eV": {"within the (0 0 1) plane": 0.96}}, "path": {"about": "Structures and energies here are r²SCAN's as relaxed, before the final single points, and energies count from form A. A letter stands for all of a form's copies by symmetry, and a hop may be taken either way. Up to five of the lowest forms are listed, with those on the path. Other atoms than those named may lie well off their sites.", "forms": {"A": {"r2SCAN_energy_eV": 0.0, "is": "Co between the sites. Nearest to the guest are 4 S at 2.10 to 2.12 Å."}, "B": {"r2SCAN_energy_eV": 0.74, "is": "Co between the sites. Nearest to the guest are 6 S at 2.37 to 2.38 Å."}, "C": {"r2SCAN_energy_eV": 5.61, "is": "Co between the sites. Nearest to the guest are 1 Mo at 1.92 Å, 2 S at 2.04 Å and 2 Mo at 2.36 to 2.40 Å."}}, "hops": [{"hop": 1, "between": ["A", "B"], "largest_moves": "Co by 1.9 Å", "r2SCAN_energies_along_it_eV": [0.0, 0.29, 0.96, 0.92, 0.75], "is_the_highest": true, "its_moments_or_occupations_change_on_the_way": true}], "a_sequence_of_hops_that_repeats": [1, 1], "at_the_highest_saddle": "Nearest to the guest are 3 S at 2.08 to 2.16 Å."}, "r2SCAN_as_relaxed_by_sites_in_the_supercell_eV": {"72": 0.95, "192": 0.96, "72, for the larger cell's form and saddle": 0.95}, "structures": {"about": "The cells are the host's measured ones. The atoms are those within 4.5 Å of the guest, in Å from it, as r²SCAN relaxed them. The saddle needn't lie beside the lowest form.", "space_group": "P6_3/mmc (194)", "conventional_cell_ang": [[3.169, 0.0, 0.0], [-1.585, 2.744, 0.0], [0.0, 0.0, 12.324]], "supercell_ang": [[12.676, 0.0, 0.0], [-6.338, 10.978, 0.0], [0.0, 0.0, 24.648]], "lowest_form": ["Co 0.00 0.00 0.00", "S 0.00 0.00 2.10", "S -1.61 -0.93 -1.01", "S 0.00 1.86 -1.01", "S 1.61 -0.93 -1.01", "Mo 0.00 0.00 -2.62", "S -1.59 -2.74 2.06", "S 1.59 -2.74 2.06", "S 3.17 0.00 2.06", "S -3.17 0.00 2.06", "S 1.58 2.75 2.06", "S -1.58 2.75 2.06", "S 0.00 -3.66 -1.03", "S -3.17 1.83 -1.03", "S 3.17 1.83 -1.03", "Mo -1.60 -0.92 3.63", "Mo 1.60 -0.92 3.63", "Mo 0.00 1.85 3.63", "Mo -1.58 -2.75 -2.59", "Mo 1.58 -2.75 -2.59", "Mo -1.59 2.75 -2.59", "Mo 1.59 2.75 -2.59", "Mo -3.18 0.01 -2.59", "Mo 3.18 0.00 -2.59"], "highest_saddle": ["Co 0.00 0.00 0.00", "S -0.84 1.51 1.16", "S 0.89 -1.49 1.16", "S 0.85 0.49 -1.92", "Mo 0.82 0.48 2.69", "S -2.30 -1.33 1.19", "S -0.73 -2.23 -1.90", "S -2.30 0.49 -1.90", "S 2.45 1.41 1.18", "Mo -2.33 0.52 2.75", "Mo -0.72 -2.28 2.75", "Mo 0.86 -1.35 -3.47", "Mo -0.74 1.42 -3.47", "S 2.44 -2.25 -1.90", "S -0.73 3.24 -1.90", "S -0.73 -4.11 1.20", "S -3.92 1.42 1.20", "Mo -0.73 3.27 2.77", "Mo 2.47 -2.27 2.77", "Mo -2.31 -1.33 -3.46", "S 0.85 4.17 1.20", "S 4.04 -1.35 1.20", "Mo 2.46 1.42 -3.45", "S 4.03 0.50 -1.89", "S 2.45 3.24 -1.89"]}, "warnings_in_any_run_including_those_set_aside": {"cutoff_below_recommended": "The cutoff of 420 eV is below the recommended 500 eV.", "changed_orbitals": "An atom's p, d or f electrons moved to other orbitals or atoms between two SCF runs.", "lost_moment": "An atom or the cell lost its initial magnetic moment.", "changed_spin": "The magnetic moment of an atom or the cell changed by 0.4 Bohr magnetons between two SCF runs.", "neb_electronic_states": "The barrier may be based on energies from two different electronic states.", "neb_end_point": "The first end point is at least 0.073 eV higher than another geometry on the same side of the energy maximum, so the barrier from this end point is underestimated.", "barrier_in_doubt": "The path is highest at an end point, so it has no barrier, to the accuracy of force_tolerance.", "gap_may_close": "At the last end point: The band gap may be spurious or overestimated because this calculation uses exact exchange with too few k-points."}, "run_times": ["a first look at one charge, with several r²SCAN relaxations side by side, in our DFT code (73 atoms): 687 s on 16 vCPUs (AMD EPYC).", "a stretch of the search, which is many r²SCAN relaxations and elastic bands, in our DFT code, 2 runs (73 atoms): 3,215 to 7,078 s each on 16 vCPUs (AMD EPYC).", "r²SCAN single point, in our DFT code, 2 runs (73 atoms): 22 to 42 s each on 16 vCPUs (AMD EPYC).", "a stretch of the search, which is many r²SCAN relaxations and elastic bands, in our DFT code, 3 runs (193 atoms): 4,016 to 7,542 s each on 32 vCPUs (AMD EPYC).", "r²SCAN single point, at the higher cutoff and on the finer mesh, in our DFT code, 2 runs (193 atoms): 525 to 593 s each on 16 vCPUs (AMD EPYC).", "relaxations in r²SCAN and then in HSE06, in our DFT code (73 atoms): 620 s on 16 vCPUs (AMD EPYC).", "elastic bands in r²SCAN and then in HSE06, with their ends' relaxations, in our DFT code (73 atoms): 2,809 s on 16 vCPUs (AMD EPYC).", "HSE06 single point, in our DFT code (73 atoms): 282 s on 16 vCPUs (AMD EPYC)."]}